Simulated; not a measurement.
{"formula": "AgFeGe2O6", "space_group": "C2/c", "property": "electric field gradients and quadrupole couplings", "method": {"name": "r²SCAN+U (U = 2.5 eV on Fe)", "program": "dft", "known_error": "In our tests on 74 crystals, none a known magnet or with a U, 83 quadrupole couplings lay typically 10% from the measured ones, but small ones can be far off, and in four salts with nearly degenerate d orbitals Fe's Mössbauer splittings were mostly 1.6 to 3 times too large."}, "notes": ["The gradients are for atoms at rest. Vzz is the tensor's principal value of largest size. A coupling is the size of eQVzz/h, for the isotope's tabulated quadrupole moment Q (Stone, IAEA, INDC(NDS)-0833, 2021). A site's number counts its element's sites in the structure's order.", "The gradients are those of the magnetic state, whose order, uneven filling of the orbitals or slight distortion can give a site a gradient or an asymmetry that the structure's symmetry forbids. Where it makes a site's atoms differ, the largest is given. An NQR line leaves out the hyperfine field of that order, which would split it.", "The remaining notes are on the crystal's structure and ground state.", "In our tests on oxides, the gap in r²SCAN with a U missed measured ones by 0.5 eV on average, and was about as often too wide as too narrow.", "r²SCAN+U can choose the wrong magnetic order, or give one to a crystal that really has none."], "caution": "Some of these results are doubtful; see the notes after them.", "structure": {"cell": {"a": 10.088, "b": 9.043, "c": 5.552, "beta": 107.34}, "sites": [["Ag", "4e", 0, 0.2027, 0.25], ["Fe", "4e", 0, 0.5998, 0.25], ["Ge", "8f", 0.214, 0.0931, 0.7789], ["O", "8f", 0.1047, 0.426, 0.1277], ["O", "8f", 0.1412, -0.0003, 0.9874], ["O", "8f", 0.1482, 0.2703, 0.7232]], "relaxed_in": "r²SCAN+U (U = 2.5 eV on Fe)", "starting_structure": "a calculated one from the Open Quantum Materials Database"}, "values": {"sites": {"Ag": {"Vzz_1e21_V_per_m2": 7.21, "asymmetry": 0.81}, "Fe": {"Vzz_1e21_V_per_m2": -2.15, "asymmetry": 0.5}, "Ge": {"Vzz_1e21_V_per_m2": -6.68, "asymmetry": 0.44, "isotope": "73Ge", "quadrupole_coupling_size_MHz": 31.6, "highest_NQR_line_MHz": 5.19}, "O1": {"Vzz_1e21_V_per_m2": 8.11, "asymmetry": 0.47, "Vzz_axis": "towards a neighbouring Ge", "isotope": "17O", "quadrupole_coupling_size_MHz": 5.02, "highest_NQR_line_MHz": 1.45}, "O2": {"Vzz_1e21_V_per_m2": 11.1, "asymmetry": 0.46, "Vzz_axis": "at 23° to its shortest bond (to Ge)", "isotope": "17O", "quadrupole_coupling_size_MHz": 6.9, "highest_NQR_line_MHz": 1.99}, "O3": {"Vzz_1e21_V_per_m2": 10.4, "asymmetry": 0.01, "Vzz_axis": "towards a neighbouring Ge", "isotope": "17O", "quadrupole_coupling_size_MHz": 6.41, "highest_NQR_line_MHz": 1.92}}}, "ground_state": {"method": "r²SCAN+U", "program": "dft", "energy_above_hull_meV_per_atom": 28, "magnetic_order": "antiferromagnetic"}, "notes_on_the_results": {"notes": ["By Löwdin's projections, O1's p orbital along the axis of Vzz holds 1.58 electrons, and the two across it 1.78 each on average; O2's p orbital along the axis of Vzz holds 1.51 electrons, and the two across it 1.79 each on average; O3's p orbital along the axis of Vzz holds 1.55 electrons, and the two across it 1.79 each on average. These counts move charge from anions to cations, so they compare only between sites with like neighbours, and to about 0.03 electron. In our tests such counts followed large changes of a gradient, but not always those of about 10%.", "Where the asymmetry is near 1, Vzz's sign and axis say little."]}, "run_times": {"this_property": ["r²SCAN+U single point with electric field gradients (40 atoms, 84 k-points, spin-polarised): 64 s on 16 vCPUs (AMD EPYC).", "r²SCAN+U single point (40 atoms, 84 k-points, spin-polarised): 1.7 min on 16 vCPUs (AMD EPYC).", "Together these used 44 vCPU-minutes."]}}